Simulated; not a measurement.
{"material": "amorphous AlN", "defect": "Te in place of Al", "method": "These results are calculated by density functional theory, in the hybrid HSE06 unless a key names another functional. The film is modelled by 6 periodic cells, with no surface, which were chosen from 12 for a low energy and a wide gap. First the learned potential PET-MAD-S 1.6 quenched them from the melt at about 100 K/ps, with springs to keep hot anions from pairing. r²SCAN then aged each by keeping whichever of over 100 local disturbances lowered it, and r²SCAN+rVV10 relaxed it to zero stress. Plain r²SCAN then relaxed its atoms once more. Each site is a random Al atom of a cell. The film only relaxes about the defect, and isn't melted or annealed with it, so an impurity that was there during growth may be bonded otherwise. Our plane-wave PAW DFT code relaxed each charge at fixed volume and spin, first in r²SCAN (500 eV) from distorted starts and from the neighbouring charges' structures, and then in HSE06 (450 eV) from the best of those, and at some sites also from the bond that two holes make in the cell with nothing added, at the k-point (¼, ¼, ¼), with Γ too for the band edges. Spin–orbit coupling and zero-point motion are left out. Charged cells have Kumagai and Oba's correction, and vertical levels that of Gake et al., both in our own code, with the film's dielectric constants from perturbation theory in r²SCAN, at Γ in one to three of its cells. A carrier that is trapped away from the defect gets a point charge of its own, even in a neutral cell. Where such a neutral has one pair and no spin, the defect's point charge is shifted by the dipole of the ions' moves. With a distant carrier the correction is rough, and can be off by more than the error stated below.", "known_error": "In our tests, mostly on vacancies, H and main-group guests in oxides and nitrides, a site's thermodynamic level in HSE06 moved by 0.05 eV in VASP at the same structures (root mean square), by 0.2 in a cell four times as large, and by 0.2 with 60% more starts, which moved a mean of six sites by 0.1. Most hardly moved, and a few by 1 eV or more. Those starts moved HSE06's vertical levels by 0.4 eV, and formation energies in both HSE06 and r²SCAN by 0.2, apart from two sites in Si₃N₄. Where we compared them, HSE06's gaps of such cells lay from about 1.5 eV under measured ones (SiO₂ and AlN) to about 1 over (Nb₂O₅), so whether a level near an edge is in a real film's gap isn't settled.", "check_against_measurements": "We found no measured level of an identified defect in an amorphous nitride. In HSE06, eleven vertical levels in amorphous oxides were 0.9 eV from measured absorption, photoemission and detrapping energies (root mean square), which misses our bar of 0.6, though an absorption also has the attraction that these leave out. The error in a change was 1.2 eV, against 2.1 for predicting none. HSE06's thermodynamic levels in two silicate glasses failed against redox potentials in melts: under 80% of pairs were in order, and changes were worse than predicting none. A melt compensates each charge and these cells don't, and the errors follow the defect's charge, by about 1 eV for each unit.", "definitions": "A level is the Fermi level at which two relaxed charges are equal in energy, whatever barrier lies between them. A vertical level keeps the atoms of its first charge, and has no attraction between electron and hole. Each method's edges are its own highest filled and lowest empty levels of the same cell with nothing added. They can be tail states, and they and the film's own traps can lie on the miscoordinated atoms that a fast quench leaves. U is the level at which a charge gains an electron less that at which it loses one. It is given only at sites where every carrier is on or beside the defect, and the spin on the Te changes in both steps with no bond between anions made or broken, so its mean needn't be the difference of the mean levels. A carrier counts as spread if under about half of it lies in a sphere of 15 atoms' volume. So small a cell can't hold a shallow, hydrogen-like state. A state with no unpaired electron is spin-restricted. Each method has its own state of each charge, which is the lowest that it found before any correction, except that one with a spread carrier has to be 0.7 eV lower to count, and one with a carrier trapped elsewhere 0.5 eV. Charges that weren't tried can be lower, as the film itself can trap further carriers. A bond is any contact within 0.45 Å of the covalent radii's sum that no third atom bridges at over 80°. But two cations, or two anions, that have two N or O neighbours in common count as bonded only if they share a filled orbital near the gap. Formation energies have the Fermi level at the method's own valence edge, and exchange atoms with trigonal Te and fcc Al. They leave out what the glass itself gained, where undoing the defect shows a gain. If the Te held all the change, its formal valence would be the charge plus 3.", "charges_tried": ["+3", "+2", "+1", "0"], "sites": 6, "levels": [{"charges": "+3/+2", "above_valence_edge_in_hse06_ev": {"mean": 0.31, "standard_deviation": 0.41, "sites": 6}, "below_conduction_edge_in_hse06_ev": {"mean": 3.21, "standard_deviation": 0.37, "sites": 6}, "above_valence_edge_by_site_in_hse06_ev": [0.46, 0.03, -0.36, 0.8, 0.37, 0.56], "above_valence_edge_where_all_carriers_are_on_or_beside_the_defect_in_hse06_ev": {"mean": 0.21, "standard_deviation": 0.38, "sites": 5}, "above_valence_edge_in_r2scan_ev": {"mean": -0.36, "standard_deviation": 0.37, "sites": 6}, "notes_on_hse06": ["At 1 of the 6 sites it lies below the valence edge, so charge +3 is at best metastable.", "At 1 of the 6 sites a carrier lies mainly on the film's atoms beyond the defect's first neighbours at charge +3 and +2, in a trap that the film has anyway or that the defect made."]}, {"charges": "+2/+1", "above_valence_edge_in_hse06_ev": {"mean": 0.37, "standard_deviation": 0.31, "sites": 6}, "below_conduction_edge_in_hse06_ev": {"mean": 3.15, "standard_deviation": 0.33, "sites": 6}, "above_valence_edge_by_site_in_hse06_ev": [0.39, 0.63, 0.2, 0.11, 0.05, 0.83], "above_valence_edge_where_all_carriers_are_on_or_beside_the_defect_in_hse06_ev": {"mean": 0.42, "standard_deviation": 0.32, "sites": 5}, "above_valence_edge_in_r2scan_ev": {"mean": -0.15, "standard_deviation": 0.31, "sites": 6}, "notes_on_hse06": ["At 1 of the 6 sites a carrier lies mainly on the film's atoms beyond the defect's first neighbours at charge +2, in a trap that the film has anyway or that the defect made."]}, {"charges": "+1/0", "above_valence_edge_in_hse06_ev": {"mean": 2.39, "standard_deviation": 0.42, "sites": 6}, "below_conduction_edge_in_hse06_ev": {"mean": 1.12, "standard_deviation": 0.41, "sites": 6}, "above_valence_edge_by_site_in_hse06_ev": [2.16, 2.68, 1.8, 2.92, 2.15, 2.65], "above_valence_edge_in_r2scan_ev": {"mean": 1.73, "standard_deviation": 0.44, "sites": 6}}, {"charges": "+3/+1", "above_valence_edge_in_hse06_ev": {"mean": 0.34, "standard_deviation": 0.26, "sites": 6}, "below_conduction_edge_in_hse06_ev": {"mean": 3.18, "standard_deviation": 0.24, "sites": 6}, "above_valence_edge_by_site_in_hse06_ev": [0.43, 0.33, -0.08, 0.46, 0.21, 0.7], "above_valence_edge_where_all_carriers_are_on_or_beside_the_defect_in_hse06_ev": {"mean": 0.32, "standard_deviation": 0.29, "sites": 5}, "above_valence_edge_in_r2scan_ev": {"mean": -0.26, "standard_deviation": 0.27, "sites": 6}, "notes_on_hse06": ["At 1 of the 6 sites it lies below the valence edge, so charge +3 is at best metastable.", "At 1 of the 6 sites a carrier lies mainly on the film's atoms beyond the defect's first neighbours at charge +3, in a trap that the film has anyway or that the defect made."]}], "vertical_levels": [{"from_charge": "+3", "to_charge": "+2", "above_valence_edge_in_hse06_ev": {"mean": 1.87, "standard_deviation": 0.85, "sites": 5}, "below_conduction_edge_in_hse06_ev": {"mean": 1.63, "standard_deviation": 0.78, "sites": 5}, "above_valence_edge_by_site_in_hse06_ev": [2.88, 1.44, 0.69, null, 2.4, 1.92], "notes_on_hse06": ["At 1 of the 6 sites there is no value, as a carrier lay away from the defect, the orbital nearest the gap wasn't the defect's, the changed state wasn't found on it, or a calculation failed. Any mean leaves such sites out."]}, {"from_charge": "+2", "to_charge": "+3", "above_valence_edge_in_hse06_ev": {"mean": -0.91, "standard_deviation": 0.25, "sites": 4}, "below_conduction_edge_in_hse06_ev": {"mean": 4.43, "standard_deviation": 0.26, "sites": 4}, "above_valence_edge_by_site_in_hse06_ev": [-0.93, -0.85, null, null, -1.23, -0.63], "notes_on_hse06": ["At 4 of the 6 sites it lies within the valence band.", "At 2 of the 6 sites there is no value, as a carrier lay away from the defect, the orbital nearest the gap wasn't the defect's, the changed state wasn't found on it, or a calculation failed. Any mean leaves such sites out."]}, {"from_charge": "+2", "to_charge": "+1", "above_valence_edge_in_hse06_ev": {"mean": 1.34, "standard_deviation": 0.34, "sites": 5}, "below_conduction_edge_in_hse06_ev": {"mean": 2.16, "standard_deviation": 0.31, "sites": 5}, "above_valence_edge_by_site_in_hse06_ev": [1.43, 1.47, 0.98, null, 1.01, 1.78], "notes_on_hse06": ["At 1 of the 6 sites there is no value, as a carrier lay away from the defect, the orbital nearest the gap wasn't the defect's, the changed state wasn't found on it, or a calculation failed. Any mean leaves such sites out."]}, {"from_charge": "+1", "to_charge": "+2", "above_valence_edge_in_hse06_ev": {"mean": -0.27, "standard_deviation": 0.35, "sites": 3}, "below_conduction_edge_in_hse06_ev": {"mean": 3.72, "standard_deviation": 0.31, "sites": 3}, "above_valence_edge_by_site_in_hse06_ev": [null, -0.18, null, null, -0.66, 0.02], "notes_on_hse06": ["At 3 of the 6 sites there is no value, as a carrier lay away from the defect, the orbital nearest the gap wasn't the defect's, the changed state wasn't found on it, or a calculation failed. Any mean leaves such sites out.", "At 2 of the 6 sites it lies within the valence band."]}, {"from_charge": "+1", "to_charge": "0", "above_valence_edge_in_hse06_ev": {"mean": 3.59, "standard_deviation": 0.33, "sites": 6}, "below_conduction_edge_in_hse06_ev": {"mean": -0.07, "standard_deviation": 0.34, "sites": 6}, "above_valence_edge_by_site_in_hse06_ev": [3.31, 3.64, 3.21, 4.08, 3.45, 3.83], "notes_on_hse06": ["At 4 of the 6 sites it lies within the conduction band."]}, {"from_charge": "0", "to_charge": "+1", "above_valence_edge_in_hse06_ev": {"mean": 1.07, "standard_deviation": 0.54, "sites": 6}, "below_conduction_edge_in_hse06_ev": {"mean": 2.45, "standard_deviation": 0.51, "sites": 6}, "above_valence_edge_by_site_in_hse06_ev": [0.95, 1.69, 0.53, 1.54, 0.37, 1.35]}], "u_by_charge_in_hse06_ev": {"+2": {"mean": 0.28, "standard_deviation": 0.42, "sites": 4}, "+1": {"mean": 1.87, "standard_deviation": 0.2, "sites": 5}}, "states_in_hse06": [{"charge": "+3", "sites_by_where_its_carriers_lie": {"on or beside the defect": 5, "some trapped elsewhere in the film": 1}, "sites_where_it_is_the_lowest_of_the_charges_tried_somewhere_in_the_gap": 5, "sites_by_unpaired_electrons": {"0": 6}, "sites_with_a_new_bond_between_anions": {"N–N": 2}, "the_guests_spin_and_bonds_are_of": "the 5 of these sites with no carrier elsewhere", "bonds_of_the_added_Te": {"N": {"mean_number": 3.8, "mean_length_angstrom": 1.94}, "Al": {"mean_number": 0.2, "mean_length_angstrom": 2.92}}, "formation_energy_in_r2scan_ev": {"mean": 5.86, "standard_deviation": 0.66, "sites": 6}}, {"charge": "+2", "sites_by_where_its_carriers_lie": {"on or beside the defect": 5, "some trapped elsewhere in the film": 1}, "sites_where_it_is_the_lowest_of_the_charges_tried_somewhere_in_the_gap": 3, "sites_by_unpaired_electrons": {"1": 6}, "sites_by_element_with_most_spin": {"N": 6}, "the_guests_spin_and_bonds_are_of": "the 5 of these sites with no carrier elsewhere", "spin_on_the_added_Te_where_the_state_has_unpaired_electrons": {"mean": 0.21, "standard_deviation": 0.02, "sites": 5}, "bonds_of_the_added_Te": {"N": {"mean_number": 4.0, "mean_length_angstrom": 2.02}}, "formation_energy_in_r2scan_ev": {"mean": 5.5, "standard_deviation": 0.49, "sites": 6}}, {"charge": "+1", "sites_by_where_its_carriers_lie": {"on or beside the defect": 6}, "sites_where_it_is_the_lowest_of_the_charges_tried_somewhere_in_the_gap": 6, "sites_by_unpaired_electrons": {"0": 6}, "bonds_of_the_added_Te": {"N": {"mean_number": 3.5, "mean_length_angstrom": 2.03}, "Al": {"mean_number": 0.8, "mean_length_angstrom": 2.82}}, "formation_energy_in_r2scan_ev": {"mean": 5.35, "standard_deviation": 0.49, "sites": 6}}, {"charge": "0", "sites_by_where_its_carriers_lie": {"on or beside the defect": 6}, "sites_where_it_is_the_lowest_of_the_charges_tried_somewhere_in_the_gap": 6, "sites_by_unpaired_electrons": {"1": 6}, "sites_by_element_with_most_spin": {"Te": 6}, "spin_on_the_added_Te_where_the_state_has_unpaired_electrons": {"mean": 0.37, "standard_deviation": 0.03, "sites": 6}, "bonds_of_the_added_Te": {"N": {"mean_number": 3.0, "mean_length_angstrom": 2.09}, "Al": {"mean_number": 1.0, "mean_length_angstrom": 2.75}}, "formation_energy_in_r2scan_ev": {"mean": 7.08, "standard_deviation": 0.65, "sites": 6}}], "film": {"cells": 6, "atoms_in_a_cell": {"Al": 54, "N": 54}, "atoms_of_all_its_cells_by_number_of_bonds_in_r2scan": {"Al": {"3": 6, "4": 301, "5": 17}, "N": {"3": 14, "4": 291, "5": 19}}, "density_in_r2scan_rvv10_g_per_cm3": 3.12, "static_dielectric_constant_in_r2scan": 9.81, "electronic_dielectric_constant_in_r2scan": 4.37, "gap_in_hse06_ev": 3.52, "gap_in_r2scan_ev": 2.77, "cells_found_to_trap_one_hole_stably_with_nothing_added_in_hse06": "6 of 6", "level_of_that_hole_above_valence_edge_in_hse06_ev": {"mean": 0.6, "standard_deviation": 0.09, "sites": 6}, "cells_found_to_trap_one_electron_stably_with_nothing_added_in_hse06": "5 of 6", "level_of_that_electron_above_valence_edge_in_hse06_ev": {"mean": 3.32, "standard_deviation": 0.23, "sites": 6}}, "run_times": ["a batch of r²SCAN relaxations in our DFT code, 130 runs (108 atoms): 9 to 859 s each on 16 vCPUs (AMD EPYC, Intel Xeon).", "a batch of r²SCAN single points in our DFT code, 6 runs (108 atoms): 7 to 10 s each on 16 vCPUs (AMD EPYC).", "a batch of HSE06 relaxations in our DFT code, 38 runs (108 atoms): 36 to 412 s each on 16 vCPUs (AMD EPYC, Intel Xeon).", "a batch of HSE06 single points in our DFT code, 12 runs (108 atoms): 16 to 476 s each on 16 vCPUs (AMD EPYC).", "a further HSE06 relaxation in our DFT code, 3 runs (108 atoms): 67 to 113 s each on 16 vCPUs (Intel Xeon).", "a further r²SCAN relaxation in our DFT code (108 atoms): 44 s on 16 vCPUs (Intel Xeon)."]}